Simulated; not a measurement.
{"formula": "InTiVBr6", "space_group": "C2", "property": "electric field gradients and quadrupole couplings", "method": {"name": "r²SCAN+U+rVV10 (U = 1.4 eV on Ti and 1 eV on V)", "program": "dft", "known_error": "In our tests on 74 crystals, none a known magnet or with a U, 83 quadrupole couplings lay typically 10% from the measured ones, but small ones can be far off, and in four salts with nearly degenerate d orbitals Fe's Mössbauer splittings were mostly 1.6 to 3 times too large."}, "notes": ["The gradients are for atoms at rest. Vzz is the tensor's principal value of largest size. A coupling is the size of eQVzz/h, for the isotope's tabulated quadrupole moment Q (Stone, IAEA, INDC(NDS)-0833, 2021). A site's number counts its element's sites in the structure's order.", "Spin–orbit coupling is left out, which can move the gradients at and beside In. In our tests it moved some heavy elements' by next to nothing, and Bi's in Bi₂Se₃ by over half.", "The gradients are those of the magnetic state, whose order, uneven filling of the orbitals or slight distortion can give a site a gradient or an asymmetry that the structure's symmetry forbids. Where it makes a site's atoms differ, the largest is given. An NQR line leaves out the hyperfine field of that order, which would split it.", "The remaining notes are on the crystal's structure and ground state.", "The crystal's structure is within 0.1 Å of space group P312.", "In our tests on five chlorides and bromides, the gap in r²SCAN with a U was up to 1.5 eV too narrow.", "r²SCAN+U+rVV10 can choose the wrong magnetic order, or give one to a crystal that really has none.", "With a U, an order of the d orbitals can distort a crystal far more than it really does."], "caution": "The crystal's structure or ground state is in some doubt; see the notes after the results.", "values": {"sites": {"In": {"Vzz_1e21_V_per_m2": -1.7, "asymmetry": 0.11, "isotope": "115In", "quadrupole_coupling_size_MHz": 31.6, "highest_NQR_line_MHz": 5.27}, "Ti": {"Vzz_1e21_V_per_m2": 8.23, "asymmetry": 0.46, "isotope": "49Ti", "quadrupole_coupling_size_MHz": 49.2, "highest_NQR_line_MHz": 10.3}, "V": {"Vzz_1e21_V_per_m2": 0.33, "asymmetry": 0.26, "isotope": "51V", "quadrupole_coupling_size_MHz": 0.412, "highest_NQR_line_MHz": 0.088}, "Br1": {"Vzz_1e21_V_per_m2": -16.9, "asymmetry": 0.43, "Vzz_axis": "at 87° to its shortest bond (to Ti)", "isotope": "79Br", "quadrupole_coupling_size_MHz": 126, "highest_NQR_line_MHz": 64.9}, "Br2": {"Vzz_1e21_V_per_m2": -14.5, "asymmetry": 0.54, "Vzz_axis": "at 88° to its shortest bond (to Ti)", "isotope": "79Br", "quadrupole_coupling_size_MHz": 109, "highest_NQR_line_MHz": 56.9}, "Br3": {"Vzz_1e21_V_per_m2": -16.4, "asymmetry": 0.36, "Vzz_axis": "at 86° to its shortest bond (to Ti)", "isotope": "79Br", "quadrupole_coupling_size_MHz": 122, "highest_NQR_line_MHz": 62.5}}}, "structure": {"cell": {"a": 6.797, "b": 11.768, "c": 6.937, "beta": 90.1}, "sites": [["In", "2a", 0, 0, 0], ["Ti", "2b", 0, 0.3348, 0.5], ["V", "2b", 0, 0.67, 0.5], ["Br", "4c", 0.1298, 0.5002, 0.715], ["Br", "4c", 0.1816, 0.1887, 0.7151], ["Br", "4c", 0.189, 0.8164, 0.7196]], "relaxed_in": "r²SCAN+U+rVV10 (U = 1.4 eV on Ti and 1 eV on V)", "starting_structure": "a calculated one from the Alexandria database"}, "ground_state": {"method": "r²SCAN+U+rVV10", "program": "dft", "energy_above_hull_meV_per_atom": 40, "magnetic_order": "ferromagnetic", "kind_of_order_is_decided_in_this_method": false}, "notes_on_the_results": {"notes": ["By Löwdin's projections, Br1's p orbital along the axis of Vzz holds 1.92 electrons, and the two across it 1.76 each on average; Br2's p orbital along the axis of Vzz holds 1.90 electrons, and the two across it 1.76 each on average; Br3's p orbital along the axis of Vzz holds 1.92 electrons, and the two across it 1.76 each on average. These counts move charge from anions to cations, so they compare only between sites with like neighbours, and to about 0.03 electron. In our tests an imbalance of under 0.2 electron followed the gradient poorly.", "The remaining notes are on the crystal's structure and ground state.", "The crystal's relaxation began in space group P312 with 9 atoms in the primitive cell, and didn't keep that symmetry.", "The magnetic order is undecided, since the lowest states are too close to rank with confidence.", "The gap depends on the order: in r²SCAN+U+rVV10 and on the same k-points, another state, with opposed spins and no net moment, has a gap that is 0.19 eV wider.", "The electrons with a U may settle in several states, and this is the lowest that a search found in this cell."]}, "run_times": {"this_property": ["r²SCAN+U+rVV10 single point with electric field gradients (9 atoms, 192 k-points, spin-polarised): 80 s on 16 vCPUs (Intel Xeon).", "r²SCAN+U+rVV10 single point (9 atoms, 192 k-points, spin-polarised): 68 s on 16 vCPUs (Intel Xeon).", "Together these used 39 vCPU-minutes."]}}